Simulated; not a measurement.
{"formula": "Rb4OBr2", "space_group": "I4/mmm", "property": "dielectric response", "method": {"name": "r²SCAN perturbation theory for the field, and r²SCAN+rVV10 finite displacements for the vibrations, at 0 K", "program": "dft", "known_error": "In our tests against measurements, in r²SCAN, electronic permittivities of main-group and closed-shell compounds were typically 4% too high (65 crystals), and static ones under 20 were 4% off (85, mostly measured at room temperature)."}, "notes": ["In our tests on crystals that have gaps under 1.5 eV and no Pb or Bi, the electronic permittivity was up to 40% off.", "The indices and the reflectance, at normal incidence, hold well below the gap and above the vibrations, and the polarisability is by Clausius and Mossotti's relation. A single permittivity is a mean over directions, and the single index and the reflectance follow from the mean electronic permittivity. The principal indices are listed lowest first, and the birefringence is their spread.", "Tensors have x along a and y in the plane of a and b, and a Born tensor is that of the atom at its site's listed position, with a row for each direction of the field. An element's sites are numbered in the structure's order.", "The listed frequencies are harmonic, at Γ and transverse, with each degenerate set given once. Stability away from Γ wasn't calculated."], "caution": "Some of these results are doubtful; see the notes after them.", "values": {"static_permittivity": 8.88, "electronic_permittivity": 2.6, "ionic_permittivity": 6.29, "refractive_index": 1.61, "principal_refractive_indices": [1.601, 1.601, 1.633], "birefringence": 0.032, "reflectance_below_the_gap": 0.055, "electronic_polarisability_Å3_per_formula_unit": 20.5, "static_permittivity_tensor": [[10.5, 0, 0], [0, 10.5, 0], [0, 0, 5.69]], "electronic_permittivity_tensor": [[2.56, 0, 0], [0, 2.56, 0], [0, 0, 2.67]], "born_charges_e": [{"site": "Rb1", "mean": 1.14, "tensor": [[1.11, 0, 0], [0, 1.42, 0], [0, 0, 0.89]]}, {"site": "Rb2", "mean": 1.19, "tensor": [[1.07, 0, 0], [0, 1.07, 0], [0, 0, 1.42]]}, {"site": "O", "mean": -2.32, "tensor": [[-2.35, 0, 0], [0, -2.35, 0], [0, 0, -2.26]]}, {"site": "Br", "mean": -1.17, "tensor": [[-1.16, 0, 0], [0, -1.16, 0], [0, 0, -1.19]]}], "infrared_active_frequencies_cm-1": [30, 61, 82, 86, 96, 238, 251], "permittivity_that_each_adds": [1.93, 2.01, 0.56, 0.54, 0.08, 0.8, 0.37], "other_optical_frequencies_cm-1": [41, 46, 51, 84, 110], "highest_polar_longitudinal_frequency_cm-1": 302}, "structure": {"cell": {"a": 5.376, "c": 17.127}, "sites": [["Rb", "4c", 0, 0.5, 0], ["Rb", "4e", 0, 0, 0.1555], ["O", "2a", 0, 0, 0], ["Br", "4e", 0, 0, 0.3584]], "relaxed_in": "r²SCAN+rVV10", "starting_structure": "a measured one from the Crystallography Open Database"}, "ground_state": {"method": "r²SCAN+rVV10", "program": "dft", "energy_above_hull_meV_per_atom": 17, "magnetic_order": "none"}, "notes_on_the_results": {"notes": ["The least direct gap is only 0.80 eV in r²SCAN+rVV10, whose gaps are usually too narrow, so the electronic permittivity and the figures that grow with it may be too large. In our tests r²SCAN's ε∞ was 7% above measurement in GaAs, but 29% in Cu₂O, whose band edge has d states.", "Of the 6.29 that the ions add to the mean permittivity, 2.01 comes from the vibration at 61 cm⁻¹ (kinetic energy 51% Br and 49% Rb), 1.93 from that at 30 cm⁻¹ (83% Rb and 17% Br) and 0.80 from that at 238 cm⁻¹ (83% O and 17% Rb). The polar vibrations' mean frequency, weighted by what each adds and taken over inverse squares, is 47 cm⁻¹.", "The lowest optical vibration's kinetic energy is 83% Rb and 17% Br, and the highest one's 94% O.", "The structure's symmetry forbids piezoelectricity.", "The remaining notes are on the crystal's structure and ground state.", "At its size, the gap in r²SCAN+rVV10 is typically 20 to 40% too narrow, by our tests, and can be under half the real one."]}, "run_times": {"this_property": ["r²SCAN+rVV10 finite-difference Γ-point phonons with their ground state, 2 runs (7 atoms): 21 s (100 k-points) and 88 s (392 k-points) on 16 vCPUs (Intel Xeon).", "r²SCAN DFPT permittivity and Born charges with their ground state (7 atoms, 100 k-points, further k-points of its own for the field's response): 47 s on 4 vCPUs (Intel Xeon 6975P-C).", "Together these used 32 vCPU-minutes."]}}